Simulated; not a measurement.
{"formula": "Ge0.875Cu0.125Se", "space_group": "Pnma", "property": "random alloy", "of": {"alloy": "Ge1-xCuxSe", "x": 0.125}, "method": {"name": "r²SCAN+rVV10 on a special quasirandom cell of 64 atoms, at 0 K and without the entropy of mixing", "program": "The DFT code, and icet 4.0 for the arrangement", "known_error": "We have no test on such alloys, and in our tests on eight alloys of two metals, the mixing energy missed the measured or fitted one by 17 meV per atom on average, and by 48 in Cu–Au."}, "notes": ["Ge and Cu differ by an odd number of valence electrons. The cell has no spin and no defect to compensate that, where a real alloy may trap or compensate its carriers.", "The cell holds only 4 Cu atoms, so it is a rough stand-in for a random alloy.", "The distances are means over each shared site's 3 nearest atoms in the structure that is given, and leave out any bond that the cell has formed since.", "The formation energy is relative to diamond Ge, fcc Cu and trigonal Se."], "caution": "Some of these results are doubtful; see the notes after them.", "values": {"mixing_energy_meV_per_atom": 36.4, "interaction_parameter_eV_per_shared_site": 0.666, "formation_energy_eV_per_atom": -0.169, "density_g_per_cm3": 5.34, "volume_Å3_per_atom": 23.39, "volume_above_vegards_law_percent": 1.5, "mean_lengths_of_the_given_structures_bonds_Å": {"Ge–Se": 2.55, "Cu–Se": 2.35}}, "structure": {"cell": {"a": 10.922, "b": 3.798, "c": 4.512}, "sites": [[{"Ge": 0.875, "Cu": 0.125}, "4c", 0.1303, 0.25, 0.1406], ["Se", "4c", 0.3534, 0.25, 0.9981]], "relaxed_in": "r²SCAN+rVV10", "starting_structure": "one between the relaxed GeSe and CuSe, both begun in the structure of GeSe, which is a measured one from the Crystallography Open Database"}, "ground_state": {"method": "r²SCAN+rVV10", "program": "dft", "energy_above_hull_meV_per_atom": 83}, "notes_on_the_results": {"notes": ["The cell didn't keep the structure that is given, since its atoms moved up to 0.9 Å from their sites, so its values are those of a distorted form.", "The cell has no gap in r²SCAN+rVV10, so HSE06 wasn't run.", "CuSe keeps this space group, but differs much from GeSe in its atoms' places or its cell's shape, and the mixing energy and Vegard's law are taken from that form.", "Among measured and predicted phases the hull is of GeSe (R-3m) and Cu5Ge2Se7 (C2), and lies 47 meV per atom below those end members.", "The mixing energy takes the end members on the cell's own k-points, and would be 36.4 meV per atom with them on their usual meshes. In our tests on small cells of metals, the k-points left errors of up to 4 meV per atom in the mixing energy.", "Neither end member was found to have moments, and the cell was calculated without spin. Another cell, which was started with parallel spins on Cu, gave a mixing energy of 36.4 meV per atom, at x = 0.125.", "The structure is the supercell's average, in GeSe's symmetry, and the atoms lie up to 0.94 Å from its sites. A learned potential took the relaxation's first steps, and DFT finished it.", "The GeSe on the hull lies 29 meV per atom below a measured form, which is in space group Pnma (COD 1528768)."]}, "run_times": {"this_property": ["r²SCAN+rVV10 single point (8 atoms, 50 k-points, spin-polarised): 8 s on 4 vCPUs (AMD EPYC 9R45).", "r²SCAN+rVV10 relaxation, 2 runs (8 atoms, 9 steps): 18 s (50 k-points) and 29 s (210 k-points) on 4 vCPUs.", "r²SCAN+rVV10 single point with band energies, 2 runs (8 atoms, 60 k-points): 6 s (bands at 11 k-points) and 15 s (bands at 84 k-points) on 4 vCPUs (Intel Xeon).", "The learned potential PET-MAD, first guess at the structure, which DFT may not use (8 atoms): 19 s on 4 vCPUs (AMD EPYC).", "r²SCAN+rVV10 single point, 10 runs (8 atoms): from 11 s (240 k-points, light settings) to 24 s (630 k-points) on 4 vCPUs (AMD EPYC), summing to 2.7 min.", "r²SCAN+rVV10 single point, 4 runs: from 10 s (8 atoms, 768 k-points) to 5.6 min (64 atoms, 96 k-points) on 16 vCPUs (AMD EPYC), summing to 10 min.", "r²SCAN+rVV10 relaxation, 6 runs: from 10 s (8 atoms, 280 k-points, 5 steps) to 14 min (64 atoms, 36 k-points, spin-polarised, 6 steps) on 16 vCPUs (AMD EPYC), summing to 33 min.", "r²SCAN+rVV10 relaxation, 2 runs (8 atoms): 14 s (120 k-points, 4 steps) and 30 s (72 k-points, 13 steps) on 4 vCPUs (AMD EPYC).", "r²SCAN+rVV10 single point with band energies (8 atoms, 300 k-points, bands at 290 k-points): 10 s on 16 vCPUs (AMD EPYC).", "The learned potential PET-OMat, relaxations of the shaken end members, with the choice of their supercell (64 atoms): 83 s on 4 vCPUs (AMD EPYC).", "icet and the learned potential PET-OMat, search for a special quasirandom structure, and its relaxation to start DFT from (64 atoms): 4.0 min on 4 vCPUs (AMD EPYC).", "r²SCAN+rVV10 relaxation, unconverged, 2 runs (64 atoms, 36 k-points, 6 steps): 5.8 min and 18 min (spin-polarised) on 16 vCPUs (AMD EPYC).", "Together these used 19 vCPU-hours.", "Its runs, timed or not, include those on its pure end members."]}}